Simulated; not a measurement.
{"formula": "Pd5SnSi", "space_group": "P4/mmm", "property": "electric field gradients and quadrupole couplings", "method": {"name": "r²SCAN", "program": "dft", "known_error": "In our tests on 74 crystals, 83 quadrupole couplings of various elements lay typically 10% from the measured ones, and within 25% four times in five, though small ones can be far off."}, "notes": ["The gradients are for atoms at rest. Vzz is the tensor's principal value of largest size. A site's number counts its element's sites in the structure's order.", "Spin–orbit coupling is left out, which can move the gradients at and beside Sn. In our tests it moved some heavy elements' by next to nothing, and Bi's in Bi₂Se₃ by over half."], "caution": "Some of these results are doubtful; see the notes after them.", "values": {"sites": {"Pd1": {"Vzz_1e21_V_per_m2": null}, "Pd2": {"Vzz_1e21_V_per_m2": null}, "Sn": {"Vzz_1e21_V_per_m2": null}, "Si": {"Vzz_1e21_V_per_m2": -0.16, "asymmetry": 0.0, "Vzz_axis": "along c"}}}, "structure": {"cell": {"a": 3.972, "c": 6.944}, "sites": [["Pd", "1a", 0, 0, 0], ["Pd", "4i", 0, 0.5, 0.2958], ["Sn", "1c", 0.5, 0.5, 0], ["Si", "1b", 0, 0, 0.5]], "relaxed_in": "r²SCAN", "starting_structure": "a calculated one from the Materials Project"}, "ground_state": {"method": "r²SCAN", "program": "dft", "energy_above_hull_meV_per_atom": 0, "magnetic_order": "none"}, "notes_on_the_results": {"notes": ["In 10²¹ V/m², Vzz comes out as −7.98 (asymmetry 0.00) at Pd1 and −3.64 (asymmetry 0.15) at Pd2. That isn't given as a value, since it's what is left of large parts that cancel, on which our codes have disagreed.", "In 10²¹ V/m², Vzz comes out as −0.09 (asymmetry 0.00) at Sn. That isn't given as a value, since it changes much with the k-points.", "At Si, a coarser mesh of k-points changes the gradient by 6%.", "By Löwdin's projections, Si's p orbital along the axis of Vzz holds 0.99 electrons, and the two across it 0.95 each on average. These counts move charge from anions to cations, so they compare only between sites with like neighbours, and to about 0.03 electron. So small an imbalance says little about the gradient."]}, "run_times": {"this_property": ["r²SCAN single point with electric field gradients (7 atoms, 3,584 k-points): 11 s on 16 vCPUs (Intel Xeon).", "r²SCAN single point with electric field gradients (7 atoms, 1,690 k-points): 10 s on 4 vCPUs (AMD EPYC).", "r²SCAN single point (7 atoms, 810 k-points): 9 s on 4 vCPUs (AMD EPYC).", "Together these used 4.2 vCPU-minutes."]}}